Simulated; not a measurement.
{"formula": "Rb2Yb2SbP", "space_group": "P4mm", "property": "Bader charges", "method": {"name": "r²SCAN+rVV10, with Bader's analysis of the density", "program": "our DFT code", "known_error": "In our tests on over 100 crystals, our DFT code's and VASP's mean charges of an element differed by 0.01 e in the median, and by about 0.3 e at most, in perchlorates, where our DFT code's match a calculation with all the electrons."}, "notes": ["A Bader charge is not an oxidation state: in a salt it's usually smaller, and in an alloy it also counts how the atoms share the space.", "Our own script averages the atoms' charges, and gives any maximum of the density on a bond between two like atoms of a non-metal or metalloid to those atoms.", "The values leave out spin–orbit coupling.", "The remaining notes are on the crystal's structure and ground state.", "r²SCAN binds trivalent Yb too weakly, by about 0.6 eV for each Yb atom beyond its usual error, and divalent YbCl₂ by 0.4, in our tests against measurement.", "r²SCAN puts ytterbium's filled 4f states too high, so the real gap may be much wider than r²SCAN's.", "With spin–orbit coupling a gap in r²SCAN+rVV10 is usually too narrow, so it needn't be nearer the real one than the gap without."], "structure": {"cell": {"a": 5.086, "c": 8.225}, "sites": [["Rb", "1a", 0, 0, 0], ["Rb", "1b", 0.5, 0.5, 0.2578], ["Yb", "2c", 0.5, 0, 0.6508], ["Sb", "1a", 0, 0, 0.4344], ["P", "1b", 0.5, 0.5, 0.809]], "relaxed_in": "r²SCAN+rVV10", "starting_structure": "a calculated one from the Open Quantum Materials Database"}, "values": {"mean_charges_e": {"Rb": 0.71, "Yb": 1.28, "Sb": -1.95, "P": -2.03}, "mean_basin_volumes_Å3": {"Rb": 33.3, "Yb": 20.3, "Sb": 57.6, "P": 48.0}}, "ground_state": {"method": "r²SCAN+rVV10", "program": "our DFT code", "energy_above_hull_meV_per_atom": 103, "magnetic_order": "none"}, "notes_on_the_results": {"notes": ["The remaining notes are on the crystal's structure and ground state.", "Spin–orbit coupling takes the ground state's density of states at the Fermi level from 0.00 to 10.20 per eV per atom."]}, "run_times": {"this_property": ["Our DFT code, r²SCAN+rVV10 single point with Bader charges (6 atoms, 192 k-points): 33 s on 4 vCPUs (Intel Xeon)."]}}